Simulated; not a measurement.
{"formula": "LiSCN", "space_group": "Pnma", "property": "electric field gradients and quadrupole couplings", "method": {"name": "r²SCAN", "program": "dft", "known_error": "In our tests on 74 crystals, 83 quadrupole couplings of various elements lay typically 10% from the measured ones, and within 25% four times in five, though small ones can be far off."}, "notes": ["The gradients are for atoms at rest. Vzz is the tensor's principal value of largest size. A coupling is the size of eQVzz/h, for the isotope's tabulated quadrupole moment Q (Stone, IAEA, INDC(NDS)-0833, 2021).", "The remaining notes are on the crystal's structure and ground state.", "The gap in r²SCAN is typically 20 to 30% too narrow, by our tests."], "caution": "Some of these results are doubtful; see the notes after them.", "values": {"sites": {"Li": {"Vzz_1e21_V_per_m2": 0.054, "asymmetry": 0.99, "isotope": "7Li", "quadrupole_coupling_size_MHz": 0.052, "highest_NQR_line_MHz": 0.03}, "C": {"Vzz_1e21_V_per_m2": -3.84, "asymmetry": 0.08}, "N": {"Vzz_1e21_V_per_m2": -3.48, "asymmetry": 0.07, "Vzz_axis": "towards a neighbouring C", "isotope": "14N", "quadrupole_coupling_size_MHz": 1.72, "highest_NQR_line_MHz": 1.32}, "S": {"Vzz_1e21_V_per_m2": 21.3, "asymmetry": 0.06, "isotope": "33S", "quadrupole_coupling_size_MHz": 35.8, "highest_NQR_line_MHz": 17.9}}}, "structure": {"cell": {"a": 12.436, "b": 3.668, "c": 5.292}, "sites": [["Li", "4c", 0.0929, 0.25, 0.0463], ["C", "4c", 0.3892, 0.25, 0.114], ["N", "4c", 0.4412, 0.25, 0.3008], ["S", "4c", 0.3154, 0.25, 0.862]], "relaxed_in": "r²SCAN", "starting_structure": "a calculated one from the Materials Project"}, "ground_state": {"method": "r²SCAN", "program": "dft", "energy_above_hull_meV_per_atom": 122, "magnetic_order": "none"}, "notes_on_the_results": {"notes": ["Among the atoms of N, Vzz lies along 2 different directions.", "By Löwdin's projections, N's p orbital along the axis of Vzz holds 1.45 electrons, and the two across it 1.29 each on average. These counts move charge from anions to cations, so they compare only between sites with like neighbours, and to about 0.03 electron. In our tests an imbalance of under 0.2 electron followed the gradient poorly.", "Where the asymmetry is near 1, Vzz's sign and axis say little."]}, "run_times": {"this_property": ["r²SCAN single point with electric field gradients (16 atoms, 160 k-points): 13 s on 4 vCPUs (AMD EPYC).", "r²SCAN single point (16 atoms, 160 k-points): 14 s on 4 vCPUs (AMD EPYC).", "Together these used 1.8 vCPU-minutes."]}}